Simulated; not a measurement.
{"fragment": "H2O", "formula": "H2O", "covered_by": "Br*, 8 in the cell, or 7.2 a nm²", "face": "Mo(321)", "about": "Part of a network of reactions for the thermal atomic layer deposition of Mo on itself. The slab was cut from the crystal at rev-vdW-DF2's lattice (a = 3.149 Å), and is 8.2 Å thick, with its lowest 45% of atoms held. It has narrow (110) terraces, between close-packed steps. In rev-vdW-DF2's tests of this slab with Cl, CO and an adatom, a finer k-mesh than the energies' moved an energy of adsorption by up to 0.02 eV (0.9%), a wider cell (where the site was the same) by 0.010 eV (0.5%), and more held layers by 0.007 eV (0.4%), where the percentages are of those energies' mean size.", "method": "Plane-wave PAW DFT in our DFT code. rev-vdW-DF2 made the structures and vibrations, from starts that learned potentials proposed, and r²SCAN+rVV10, optB88-vdW and RPBE are single points on those structures. optB88-vdW is close kin to rev-vdW-DF2, so their agreement shows little. RPBE has no dispersion, so it binds large fragments too weakly, to the slab and to each other. A star marks what is adsorbed. Energies are electronic, with no zero-point energy unless they say so. PET-MAD ran with D3 dispersion. The slab is Mo66, with its lowest 30 atoms held, in a cell of 1.11 nm² by 25 Å, with a dipole correction. Its k-mesh is 2×2 shifted for structures and 3×3 for energies, which are extrapolated from a Gaussian smearing of 0.2 eV. Each energy had a search for lower electronic states. rev-vdW-DF2's also tested for a magnet, and the other methods have spin only where it found one. In a bond or a structure the slab's atoms are marked (s) and the layer's (l), and z is from the slab's highest atom under the layer alone. Atoms count as bonded within 1.22 times the sum of their covalent radii plus 0.1 Å, and hollows of different stacking aren't told apart. Wavenumbers are with the slab held still, so by the reduced mass the stretch of a bond to one of its atoms is too low, by up to about half where that atom is much the lighter. The layer is held still too, so the stretch of a heavy atom's bond to one of its light atoms can be several times too low. The layer's copies are spectators, and whatever the equation names is added to them. Every structure has that same count, which stay whole on the slab but are arranged anew, and its energy is taken against the layer alone, as its own search arranged it, which needn't be the lowest way. What is added can squeeze the spectators into the rest of a small cell, which can cost more than on a wide face at this coverage. Only a metal atom that is added, bare or in a complex, may bond to spectators, and not if one of its ligands is their like. Any other bond to one counts as another species, and so as another step. Whether such a layer would form, or last at a process's temperature, isn't tested here.", "the_layer_alone_in_rev-vdW-DF2": {"copies_by_their_bonds": {"Br to 3 Mo": 5, "Br to 2 Mo": 3}}, "known_errors": ["Against 9 binding energies of H, O and small molecules on Ru, Rh and Ir, derived from measurements, the mean absolute error was 0.33 eV (29% of the mean size) in rev-vdW-DF2, 0.49 (43%) in r²SCAN+rVV10, 0.33 (29%) in optB88-vdW and 0.29 (25%) in RPBE. In rev-vdW-DF2, all of them were too strong. RPBE's error is mostly that of NH₃ and two alkanes, which it binds too weakly or not at all. In rev-vdW-DF2, 7 differences between them of over 0.2 eV (0.61 on average) were 25% off, and 100% had the right sign. So rev-vdW-DF2 missed our pass mark (0.2 eV and 25%, with differences under 50% off and 85% right in sign). Trends between faces are barely tested. No measured case had a halogen, a precursor or a large ligand, or was on Mo or a compound.", "That check is of clean faces. Among spectators only two values were checked, water's binding among O on Ru and CO's barrier to burning among O on Rh (with 0.44 of a layer, against the measured 0.5), and the mean absolute error was 0.18 eV (20% of the mean size) in rev-vdW-DF2, 0.33 (37%) in r²SCAN+rVV10, 0.18 (21%) in optB88-vdW and 0.27 (30%) in RPBE. These are too few for a pass.", "A lower arrangement may exist. A fragment that is no step's reactant has seldom had such a start.", "Of 161 random states and tops on covered faces, a search twice as long from another seed found one lower by over 0.1 eV for 29 (18%), by 1.12 eV at most, and only a higher one for 25. It found one for 1 of the 2 that had none.", "In 14 random cases with no spin in the narrower cells, VASP's r²SCAN+rVV10 gave the saddles' heights over their two ends within 0.008 eV of this program's on average (1.0% of their mean size), and 0.04 eV at worst."], "search": "The learned potential PET-MAD relaxed 68 starts, and then 32 changes to the lowest. Another learned potential relaxed the lowest again. DFT relaxed 5 of the proposed structures.", "reaction": "H2O(g) → H2O*", "its_energy_eV": {"covered": {"rev-vdW-DF2": -0.7, "r²SCAN+rVV10": -0.83, "optB88-vdW": -0.72, "RPBE": -0.13, "range": "0.70 eV, 118% of their mean size (0.13 eV without RPBE)", "signs": "agree"}, "clean": {"rev-vdW-DF2": -0.85, "r²SCAN+rVV10": -0.98, "optB88-vdW": -0.85, "RPBE": -0.47}}, "rise_from_the_clean_face_eV": {"rev-vdW-DF2": 0.16, "r²SCAN+rVV10": 0.15, "optB88-vdW": 0.13, "RPBE": 0.34, "range": "0.21 eV, 108% of their mean size (0.03 eV without RPBE)", "signs": "agree"}, "in_rev-vdW-DF2": {"bonded": "O to 1 Mo", "bonded_on_the_clean_face": "O to 1 Mo", "bonds_to_the_slab_Å": {"O1–Mo(s)": [2.31]}, "own_bonds_Å": {"O1–H2": 0.98, "O1–H3": 0.99}, "bader_charge_e": -0.02, "bader_charges_e": {"O1": -1.15, "H2": 0.57, "H3": 0.55}, "work_function_eV": {"the_layer_alone": 4.8, "with_it": 4.72}, "wavenumbers_cm-1": "122 171 248 282 497 608 1491 3332 3549", "to_the_nearest_spectators_Å": ["H2–Br(l) 2.63", "H3–Br(l) 3.00", "H2–Br(l) 3.35"], "structure_Å": "O1 0.00 0.00 1.67; H2 0.67 -0.40 2.27; H3 0.44 0.75 1.19; Mo(s) -0.60 -1.50 0.02; Br(l) 0.31 -3.00 2.25; Br(l) 3.10 2.03 1.72; Br(l) 3.43 -1.83 1.03"}, "run_times": ["a search for a fragment's layers with the learned potential PET-MAD (80 atoms): 1,200 s on 16 vCPUs (AMD EPYC).", "anneals by molecular dynamics, and relaxations with a learned potential, and not DFT (74 atoms): 99 s on one shared H100.", "relaxations with a learned potential, and not DFT, 2 runs (74 to 77 atoms): 1 to 2 s each on one shared H100.", "rev-vdW-DF2 relaxation of a slab in our DFT code, 9 runs (74 to 77 atoms): 63 to 518 s each on 16 vCPUs (AMD EPYC, Intel Xeon).", "rev-vdW-DF2 single point on a slab in our DFT code, with a search for lower electronic states, 4 runs (74 to 77 atoms): 50 to 503 s each on 16 vCPUs (AMD EPYC, Intel Xeon).", "a search for a fragment's poses with the learned potential PET-MAD (69 atoms): 110 s on 16 vCPUs (AMD EPYC).", "a search for a fragment's poses among spectators with the learned potential PET-MAD (77 atoms): 272 s on 16 vCPUs (AMD EPYC).", "r²SCAN+rVV10 single point on a slab in our DFT code, with a search for lower electronic states, 2 runs (74 to 77 atoms): 234 to 439 s each on 16 vCPUs (AMD EPYC, Intel Xeon).", "optB88-vdW single point on a slab in our DFT code, with a search for lower electronic states, 2 runs (74 to 77 atoms): 45 to 78 s each on 16 vCPUs (AMD EPYC).", "RPBE single point on a slab in our DFT code, with a search for lower electronic states, 2 runs (74 to 77 atoms): 61 to 71 s each on 16 vCPUs (AMD EPYC, Intel Xeon).", "rev-vdW-DF2 force constants of an adsorbate by finite differences in our DFT code (77 atoms): 411 s on 16 vCPUs (AMD EPYC)."]}